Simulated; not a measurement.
{"formula": "Co3NbO8", "space_group": "Cc", "property": "relaxed structure and formation energy", "method": {"name": "r²SCAN+U (U = 2.3 eV on Co)", "program": "dft", "known_error": "On oxides and halides with a U in our tests, it missed measured formation enthalpies by 0.03 eV per atom and volumes by 1% on average. Its competing phases and elements may have used any of our builds. Put on one zero, their energies agreed within 0.13 meV per atom in nine of ten, but about one magnetic run in fifty ended in another state."}, "notes": ["A learned potential took the relaxation's first steps, and DFT finished it. No distortion of lower symmetry was looked for, except any that an order of spins or orbitals brings, so the crystal may be unstable against one.", "The hull is built from a list of measured and predicted phases of these elements, in the same method. Most of those were relaxed by a learned potential and then loosely by DFT, which in a few left the potential's cell as it was.", "The energies of the metals with a U, and of O₂, F₂ and Cl₂, each have a shift that is fitted to measured formation enthalpies.", "A label such as Co1 counts that element's sites, in the structure's order.", "The formation energy is relative to Co's fitted energy, bcc Nb and O₂'s fitted energy.", "In our tests on oxides, the gap in r²SCAN with a U missed measured ones by 0.5 eV on average, and was about as often too wide as too narrow.", "r²SCAN+U can choose the wrong magnetic order, or give one to a crystal that really has none."], "caution": "Some of these results are doubtful; see the notes after them.", "values": {"formation_energy_eV_per_atom": -1.473, "energy_above_hull_meV_per_atom": 164, "band_gap_eV": 1.3, "gap_is_direct": false, "least_direct_gap_eV": 1.31, "density_g_per_cm3": 5.29, "volume_Å3_per_atom": 10.4, "magnetic_order": "antiferromagnetic", "kind_of_order_is_decided_in_this_method": true, "net_moment_μB_per_formula_unit": 0.0, "dimensions_of_bonding": 3, "is_polar": true, "nearest_neighbours_Å": {"Co–O": 1.83, "Nb–O": 1.87}, "neighbours": {"Co1 and Co3": "6 O at 1.83 to 1.94 Å [CoO₆ octahedron, angles 82 to 99°]", "Co2": "6 O (1 at 1.88, 3 at 1.89 and 2 at 1.93 Å) [CoO₆ octahedron, angles 82 to 99°]", "Nb": "6 O at 1.87 to 2.17 Å [NbO₆ octahedron, uneven bonds, angles 72 to 99°]", "O1, O2, O3, O6 and O8": "2 Co at 1.84 to 1.94 Å and 1 Nb at 1.87 to 2.08 Å", "O4 and O5": "3 Co at 1.83 to 1.89 Å", "O7": "2 Co at 1.84 and 1.87 Å (97° apart) and 1 Nb at 2.17 Å"}, "shortest_distances_of_other_pairs_Å": {"Co–Co": 2.77, "Co–Nb": 3.0}, "lowest_mixture_of_other_formulas": [{"formula": "Co3O4", "space_group": "Fd-3m", "share_of_atoms": 0.583, "formation_energy_eV_per_atom": -1.309, "structure_is_from": "the Materials Project"}, {"formula": "Nb2O5", "space_group": "C2/c", "share_of_atoms": 0.292, "formation_energy_eV_per_atom": -2.995, "structure_is_from": "the Materials Project"}, {"formula": "O2", "share_of_atoms": 0.125}], "energy_above_that_mixture_meV_per_atom": 164}, "structure": {"cell": {"a": 5.659, "b": 9.698, "c": 9.093, "beta": 90.23}, "sites": [["Co", "4a", 0, 0.087, 0], ["Co", "4a", 0.0051, 0.4129, 0.5001], ["Co", "4a", 0.2516, 0.1656, 0.5022], ["Nb", "4a", 0.2451, 0.337, 0.7834], ["O", "4a", 0.0057, 0.0781, 0.3878], ["O", "4a", 0.0333, 0.2542, 0.6194], ["O", "4a", 0.2491, 0.1661, 0.8884], ["O", "4a", 0.2515, 0.3274, 0.3965], ["O", "4a", 0.2537, 0.0001, 0.5994], ["O", "4a", 0.2595, 0.481, 0.6147], ["O", "4a", 0.4788, 0.2575, 0.6152], ["O", "4a", 0.496, 0.0799, 0.3845]], "relaxed_in": "r²SCAN+U (U = 2.3 eV on Co)", "before_relaxation": {"source": "a calculated one from the Materials Project", "space_group": "Cc", "cell": {"a": 5.724, "b": 9.824, "c": 9.242, "beta": 90.4}, "sites": [["Co", "4a", 0, 0.0843, 0], ["Co", "4a", 0.0067, 0.415, 0.5005], ["Co", "4a", 0.2533, 0.1678, 0.5013], ["Nb", "4a", 0.2462, 0.3337, 0.7845], ["O", "4a", 0.008, 0.0801, 0.3871], ["O", "4a", 0.0341, 0.2564, 0.6173], ["O", "4a", 0.2511, 0.1637, 0.8882], ["O", "4a", 0.2522, 0.3304, 0.3977], ["O", "4a", 0.2547, 0.0023, 0.5972], ["O", "4a", 0.2594, 0.4817, 0.6138], ["O", "4a", 0.4798, 0.2588, 0.6134], ["O", "4a", 0.4984, 0.0815, 0.3856]]}}, "notes_on_the_results": {"notes": ["Through its 6 O, each Co shares edges with 4 Co and 1 Nb, and corners with 2 Nb. Through its 6 O, Nb shares edges with 3 Co, and corners with 6 Co.", "No other structure of this formula was found to lie lower.", "Occupations of the d shells' natural orbitals, out of 1 for each spin, with U = 2.3 eV on Co: Co1, majority 1.00, 0.99 × 2, 0.56, 0.54 and minority 0.99, 0.98, 0.48, 0.36, 0.19; Co2, 0.99 × 2, 0.98, 0.35, 0.33 in both spins; Co3, majority 1.00, 0.99 × 2, 0.56, 0.54 and minority 0.99, 0.98, 0.45, 0.36, 0.20.", "The electrons with a U may settle in several states, and this is the lowest that a search found in this cell.", "The band gap is indirect, from a point near k = (0.59, 0.19, −0.04) to the zone-boundary point k = (0.5, 0.5, −0.5). The least direct gap lies at the zone-boundary point k = (0.5, 0.5, 0). Here k is in the reciprocal axes of the conventional cell."]}, "run_times": {"relaxation_and_ground_state": ["The learned potential PET-OMat, first guess at the structure, which DFT may not use (24 atoms): 14 s on 4 vCPUs (AMD EPYC).", "r²SCAN+U single point, 28 runs (spin-polarised): from 18 s (24 atoms, 45 k-points, light settings) to 1.9 min (24 atoms, 168 k-points) on 16 vCPUs (AMD EPYC), summing to 21 min.", "r²SCAN+U single point, 8 runs (24 atoms): from 15 s (45 k-points, light settings) to 1.8 min (32 k-points, spin-polarised) on 4 vCPUs (AMD EPYC), summing to 7.6 min.", "r²SCAN+U search for the lowest filling of the orbitals, 3 runs (24 atoms, 12 k-points, spin-polarised, light settings): 2.1 to 34 min each on 4 vCPUs (AMD EPYC), summing to 58 min.", "r²SCAN+U relaxation, 6 runs (24 atoms, spin-polarised): from 45 s (45 k-points, 8 steps) to 6.1 min (128 k-points, 23 steps) on 16 vCPUs (AMD EPYC), summing to 12 min.", "r²SCAN+U single point with band energies, 3 runs (24 atoms, 168 k-points, spin-polarised): from 84 s (bands at 60 k-points) to 1.9 min (bands at 120 k-points) on 16 vCPUs (AMD EPYC), summing to 5.1 min.", "Together these used 14 vCPU-hours."]}}